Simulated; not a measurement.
{"formula": "Sr4Cr3O10", "space_group": "I4/mmm", "property": "vacancy", "of": {"defect": "Cr vacancy", "charge": 0}, "method": {"name": "r²SCAN+U (U = 1 eV on Cr) supercell, relaxed in a fixed cell", "program": "dft", "known_error": ""}, "notes": ["Only the neutral defect was calculated, though in a crystal with a gap a charged one may cost less.", "An element's sites are numbered in the order in which the structure lists them.", "The remaining notes are on the crystal's structure and ground state.", "r²SCAN+U can choose the wrong magnetic order, or give one to a crystal that really has none."], "structure": {"cell": {"a": 3.858, "c": 27.245}, "sites": [["Sr", "4e", 0, 0, 0.2998], ["Sr", "4e", 0, 0, 0.4324], ["Cr", "2a", 0, 0, 0], ["Cr", "4e", 0, 0, 0.1383], ["O", "4c", 0, 0.5, 0], ["O", "4e", 0, 0, 0.0685], ["O", "4e", 0, 0, 0.2074], ["O", "8g", 0, 0.5, 0.1374]], "relaxed_in": "r²SCAN+U (U = 1 eV on Cr)", "starting_structure": "a calculated one from the Open Quantum Materials Database"}, "values": {"formation_energy_with_its_atom_put_in_its_element_eV": null, "element_as": null, "change_of_net_moment_muB": null}, "ground_state": {"method": "r²SCAN+U", "program": "dft", "energy_above_hull_meV_per_atom": 20, "magnetic_order": "antiferromagnetic"}, "notes_on_the_results": {"notes": ["Its energy isn't settled. The crystal itself has a lower form, into which the defect lets it relax. With the atom put back, the supercell of 136 atoms relaxes to 4 meV per atom under the crystal, or 0.57 eV in all. There O has moved furthest, by 0.06 Å, and to within 0.1 Å the space group is I4/mmm. It changes how the orbitals are filled over 5.4 Å away, so the supercell has left the crystal's state. In a supercell of 136 atoms that repeats every 10.9 Å, the calculation gave 7.16 eV for the vacancy on Cr1, against Cr's fitted energy. The vacancy is set against the supercell relaxed without it, which lies 0.57 eV under the undistorted crystal. A lone vacancy's energy in this crystal may be very different, so nothing here counts as a value. A learned potential (PET-OMat) gave DFT its first guess. Four further starting structures for DFT, on one of the sites, had a new bond between two of the vacancy's anions, or one anion moved into the empty site. Those gave no clearly lower form.", "The remaining notes are on the crystal's structure and ground state.", "In our tests on oxides of tetravalent or pentavalent Cr, so narrow a gap in r²SCAN with a U was typically a quarter of HSE06's. So it may be several times too narrow, though the only one that we could set against measurement was too wide."]}, "run_times": {"this_property": ["The learned potential PET-OMat, relaxations of a supercell with a vacancy (135 atoms, 2 defect positions): 4.9 min on 16 vCPUs (AMD EPYC).", "r²SCAN+U relaxation in a fixed cell, 23 runs (12 k-points, spin-polarised): from 3.8 min (135 atoms, 7 steps) to 34 min (135 atoms, 29 steps) on 16 vCPUs (AMD EPYC), summing to 8.6 h.", "r²SCAN+U single point, 4 runs (spin-polarised): from 17 s (34 atoms, 48 k-points) to 13 min (136 atoms, 30 k-points) on 16 vCPUs (AMD EPYC), summing to 24 min.", "r²SCAN+U relaxation in a fixed cell, with its SCF unconverged, 2 runs (135 atoms, 12 k-points, spin-polarised): 49 to 90 min each on 16 vCPUs (AMD EPYC).", "r²SCAN+U relaxation in a fixed cell, out of memory (135 atoms, 12 k-points, spin-polarised): 15 s on 32 vCPUs (AMD EPYC).", "Together these used 183 vCPU-hours.", "Its runs, timed or not, include those on the perfect crystal, but not any shared ones behind its element's energy."]}}